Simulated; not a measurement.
{"formula": "Tl2PbThS4", "space_group": "P2/m", "property": "orbital make-up of the electronic states", "method": {"name": "r²SCAN+rVV10, with Löwdin's projections of the states", "program": "our DFT code", "known_error": "In our tests on 61 crystals, our DFT code and VASP agreed within 0.05 eV on a centre and 1 point on a share nine times in ten, but another choice of orbitals often changes a share by 10 to 60% of itself, and typically moves a centre by 0.1 eV, or by 0.3 for an early metal's d and 0.7 for a metal's p."}, "notes": ["Our DFT code projects the states on free atoms' orbitals, made orthogonal by Löwdin's method, and our own script averages over energy, so counts and shares are approximate.", "A shell's centre is the mean energy of the middle 80% of its filled states, over all its element's atoms, and its marks are the means around their 10% and 90% points. Its count includes its share of the bonds, so a formally empty shell has one too.", "Energies are from the valence-band top, and states are counted down to −12 eV, or −17 for Tl 6s, Tl 6p, Pb 6s, Pb 6p, Th 6d and S 3p. A shell may have gaps between its marks, so its centre is a mean and needn't be a level. Weight in a distant band can pull a mark far out, and the centre too.", "The shares of the highest filled and the lowest empty state are means over any states that are degenerate with them. Those within 0.3 eV can differ, since a flatter band nearby can outweigh that state.", "In reality the 5f states of Th are much changed by spin–orbit coupling and by correlation, which are left out, so their figures are only a rough guide.", "The rest of the states lies in shells that aren't named, such as most elements' outer s, or in no orbital, as between the atoms. Most metals' empty p shells aren't projected on, so their neighbours' counts and shares take in part of that weight.", "The d shell of Th is wide enough to take in part of the neighbours' states, so its weight in the filled states can be too high.", "The f shell of Th is empty in the free atom, so its count is mixed in from other states, and its weight in the filled states depends much on the projection.", "r²SCAN puts the empty f levels of Th too low, so their share of the lowest empty states can be too high.", "These states are calculated without spin–orbit coupling, which would split Pb 6p, Th 5f, Th 6d and Tl 6p.", "The remaining notes are on the crystal's structure and ground state.", "Without spin–orbit coupling, the gap in r²SCAN+rVV10 of a compound of Pb, Bi or Po can be far wider than the real one, as it is in PbTe and Bi₂Te₃.", "With spin–orbit coupling a gap in r²SCAN+rVV10 is usually too narrow, so it needn't be nearer the real one than the gap without."], "structure": {"cell": {"a": 7.293, "b": 4.206, "c": 7.727, "beta": 107.97}, "sites": [["Tl", "1a", 0, 0, 0], ["Tl", "1e", 0.5, 0.5, 0], ["Pb", "1f", 0, 0.5, 0.5], ["Th", "1g", 0.5, 0, 0.5], ["S", "2m", 0.2576, 0, 0.7117], ["S", "2n", 0.2795, 0.5, 0.2926]], "relaxed_in": "r²SCAN+rVV10", "starting_structure": "a calculated one from the Alexandria database"}, "values": {"filled_shells": {"Tl 6s": {"electrons_per_atom": 1.9, "centre_eV": -4.58, "lower_mark_eV": -6.0, "upper_mark_eV": -1.1}, "Tl 6p": {"electrons_per_atom": 0.9, "centre_eV": null, "lower_mark_eV": null, "upper_mark_eV": -1.7}, "Pb 6s": {"electrons_per_atom": 1.9, "centre_eV": -6.84, "lower_mark_eV": -9.4, "upper_mark_eV": -1.0}, "Pb 6p": {"electrons_per_atom": 1.5, "centre_eV": null, "lower_mark_eV": null, "upper_mark_eV": -1.9}, "Th 6d": {"electrons_per_atom": 2.2, "centre_eV": null, "lower_mark_eV": null, "upper_mark_eV": -1.3}, "Th 5f": {"electrons_per_atom": 0.6, "centre_eV": -1.92, "lower_mark_eV": -4.0, "upper_mark_eV": -0.9}, "S 3p": {"electrons_per_atom": 4.6, "centre_eV": -2.47, "lower_mark_eV": -4.5, "upper_mark_eV": -1.1}}, "shares_within_0.3_eV_of_the_valence_band_top_percent": {"S 3p": 59, "Tl 6s": 17, "Pb 6s": 11, "Th 6d": 6, "Th 5f": 3, "Pb 6p": 1, "Tl 6p": 1, "the rest": 2}, "shares_within_0.3_eV_of_the_conduction_band_bottom_percent": {"Tl 6p": 42, "Th 5f": 17, "Pb 6p": 13, "S 3p": 8, "Th 6d": 7, "Tl 6s": 1, "the rest": 13}, "shares_of_the_highest_filled_state_percent": {"S 3p": 66, "Tl 6s": 16, "Pb 6s": 11, "Th 5f": 4, "the rest": 2}, "shares_of_the_lowest_empty_state_percent": {"Tl 6p": 43, "Pb 6p": 23, "Th 5f": 10, "S 3p": 8, "the rest": 16}}, "ground_state": {"method": "r²SCAN+rVV10", "program": "our DFT code", "energy_above_hull_meV_per_atom": 24, "magnetic_order": "none"}, "notes_on_the_results": {"notes": ["Part of Tl 6p lies far down, among the s bands, which pull its lower mark down to −12.3 eV, and can pull its centre too, which comes out at −4.52 eV, so neither is given as a value.", "Part of Pb 6p lies far down, among the s bands, which pull its lower mark down to −12.1 eV, and can pull its centre too, which comes out at −4.11 eV, so neither is given as a value.", "Part of Th 6d lies far down, among the s bands, which pull its lower mark down to −12.5 eV, and can pull its centre too, which comes out at −4.29 eV, so neither is given as a value."]}, "run_times": {"this_property": ["Our DFT code, r²SCAN+rVV10 single point with density of states (8 atoms, 96 k-points, 832-point k-mesh for the density of states): 13 s on 16 vCPUs (AMD EPYC)."]}}